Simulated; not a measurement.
{"formula": "K3TlCo2F9", "space_group": "P-3m1", "property": "relaxed structure and formation energy", "method": {"name": "r²SCAN+U (U = 2.3 eV on Co)", "program": "our DFT code", "known_error": "On oxides and halides with a U in our tests, it missed measured formation enthalpies by 0.03 eV per atom and volumes by 1% on average. Its competing phases and elements may have used any of our builds. Put on one zero, their energies agreed within 0.13 meV per atom in nine of ten, but about one magnetic run in fifty ended in another state."}, "notes": ["A learned potential took the relaxation's first steps, and DFT finished it. No distortion of lower symmetry was looked for, except any that an order of spins or orbitals brings, so the crystal may be unstable against one.", "The values with spin–orbit coupling rest on a further run, with no atom moved and the spins started along c. All the others leave it out. In our tests on six compounds, our DFT code and VASP differed by 0.01 eV per atom on average in the coupling's effect on the formation energy.", "The hull is built from a list of measured and predicted phases of these elements, in the same method. Most of those were relaxed by a learned potential and then loosely by DFT, which in a few left the potential's cell as it was.", "The energies of the metals with a U, and of O₂, F₂ and Cl₂, each have a shift that is fitted to measured formation enthalpies.", "In our tests on fluorides of Cr and Co, the method favoured the metal's higher valence by about 0.2 eV per metal atom, which bears on the energy above the hull.", "A label such as K1 counts that element's sites, in the structure's order.", "The formation energy is relative to bcc K, hcp Tl, Co's fitted energy and F₂'s fitted energy.", "Our list of phases has no other structure of this formula, so none was compared.", "Its gap is called direct or indirect in the zone of the magnetic cell, which is twice as large as the crystal's primitive cell and folds its bands.", "In our tests on five chlorides and bromides, the gap in r²SCAN with a U was up to 1.5 eV too narrow. We have tested no fluoride, whose gap may be several eV too narrow.", "r²SCAN+U can choose the wrong magnetic order, or give one to a crystal that really has none."], "caution": "Some of these results are doubtful; see the notes after them.", "structure": {"cell": {"a": 5.903, "c": 7.696}, "sites": [["K", "1a", 0, 0, 0], ["K", "2d", "1/3", "2/3", 0.2919], ["Tl", "1b", 0, 0, 0.5], ["Co", "2d", "1/3", "2/3", 0.8494], ["F", "3e", 0.5, 0, 0], ["F", "6i", 0.1732, 0.8268, 0.7018]], "relaxed_in": "r²SCAN+U (U = 2.3 eV on Co)", "before_relaxation": {"source": "a calculated one from the Alexandria database", "space_group": "P-3m1", "cell": {"a": 6.005, "c": 7.756}, "sites": [["K", "1a", 0, 0, 0], ["K", "2d", "1/3", "2/3", 0.296], ["Tl", "1b", 0, 0, 0.5], ["Co", "2d", "1/3", "2/3", 0.8488], ["F", "3e", 0.5, 0, 0], ["F", "6i", 0.1751, 0.8249, 0.6995]]}}, "values": {"formation_energy_eV_per_atom": -2.536, "energy_above_hull_meV_per_atom": 81, "band_gap_eV": 0.2, "gap_is_direct": false, "least_direct_gap_eV": 0.53, "density_g_per_cm3": 4.36, "volume_Å3_per_atom": 15.48, "magnetic_order": "antiferromagnetic", "kind_of_order_is_decided_in_this_method": false, "net_moment_μB_per_formula_unit": 0.0, "formation_energy_with_spin_orbit_eV_per_atom": -2.525, "band_gap_with_spin_orbit_eV": 0.2, "dimensions_of_bonding": 3, "is_polar": false, "nearest_neighbours_Å": {"Co–F": 1.99, "Tl–F": 2.36, "K–F": 2.82}, "neighbours": {"K1": "12 F (6 at 2.90 and 6 at 2.95 Å) [KF₁₂ cuboctahedron]", "K2": "9 F (3 at 2.82 and 6 at 2.95 Å)", "Tl": "6 F at 2.36 Å [TlF₆ octahedron, angles 81 to 99°]", "Co": "6 F (3 at 1.99 and 3 at 2.06 Å) [CoF₆ octahedron]", "F1": "2 Co at 2.06 Å (180° apart) and 4 K (2 at 2.82 and 2 at 2.95 Å)", "F2": "1 Co at 1.99 Å, 1 Tl at 2.36 Å (Co–F–Tl 173°) and 3 K (1 at 2.90 and 2 at 2.95 Å)"}, "shortest_distances_of_other_pairs_Å": {"K–Co": 3.41, "K–Tl": 3.77}, "lowest_mixture_of_other_formulas": [{"formula": "KCoF3", "space_group": "Pm-3m", "share_of_atoms": 0.667, "formation_energy_eV_per_atom": -2.694, "structure_is_from": "the Materials Project"}, {"formula": "K2TlF5", "space_group": "Pnma", "share_of_atoms": 0.267, "formation_energy_eV_per_atom": -2.609, "structure_is_from": "Alexandria"}, {"formula": "TlF", "space_group": "Pbcm", "share_of_atoms": 0.067, "formation_energy_eV_per_atom": -1.893, "structure_is_from": "the Materials Project"}], "energy_above_that_mixture_meV_per_atom": 81}, "notes_on_the_results": {"notes": ["Through its 6 F, Tl shares corners with 6 Co. Through its 6 F, Co shares corners with 3 Tl and 3 Co (Co–F–Co 180°). That count leaves out K.", "The magnetic order is undecided, since a last start reached a state below the one that is given, and no other orders were tried there.", "Relaxed from bonds that are long and short in turn from ion to ion, which the starting structure's symmetry forbids, the crystal reaches a state with opposed spins that lies 28 meV per Co below the state that is given. That shifts atoms by up to 0.50 Å, and the gain includes any tilts or other moves that come with it. So it would distort, and the values are the undistorted crystal's.", "Occupations of the d shells' natural orbitals, out of 1 for each spin, with U = 2.3 eV on Co: Co, majority 1.00 × 3, 0.98 × 2 and minority 1.00 × 2, 0.10 × 2, 0.03.", "The electrons with a U may settle in several states, and this is the lowest that a search found in this cell.", "Spin–orbit coupling changes the gap by at most a third, and on average narrows the direct gaps by under a third of the least one, so the bands are taken not to be inverted by it. Its band edges weren't searched for again with spin–orbit coupling, so its gap with that may be too wide."]}, "run_times": {"relaxation_and_ground_state": ["The learned potential PET-OMat, first guess at the structure, which DFT may not use (15 atoms): 8 s on 4 vCPUs (Intel Xeon).", "Our DFT code, r²SCAN+U single point, 8 runs: from 6 s (15 atoms, 48 k-points, spin-polarised) to 14 s (15 atoms, 144 k-points, spin-polarised, light settings) on 4 vCPUs, summing to 73 s.", "Our DFT code, r²SCAN+U single point, 17 runs: from 11 s (30 atoms, 72 k-points, spin-polarised, light settings) to 2.2 min (30 atoms, 225 k-points, spin-polarised) on 16 vCPUs (Intel Xeon), summing to 12 min.", "Our DFT code, r²SCAN+U search for the lowest filling of the orbitals, 4 runs (spin-polarised, light settings): from 9 s to 10 min (both of those: 30 atoms, 9 k-points) on 4 vCPUs, summing to 17 min.", "Our DFT code, r²SCAN+U relaxation, 5 runs: from 9 s (15 atoms, 240 k-points, 2 steps) to 3.1 min (30 atoms, 98 k-points, spin-polarised, 10 steps) on 16 vCPUs (Intel Xeon), summing to 5.3 min.", "Our DFT code, r²SCAN+U single point with band energies, 3 runs (30 atoms, spin-polarised): from 11 s (36 k-points, bands at 9 k-points) to 3.1 min (243 k-points, bands at 53 k-points) on 16 vCPUs, summing to 4.0 min.", "Our DFT code, r²SCAN+U+SOC single point with band energies (30 atoms, 36 k-points, bands at 9 k-points): 25 s on 16 vCPUs (AMD EPYC).", "Together these used 6.9 vCPU-hours."]}}